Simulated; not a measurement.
{"subject": "Segregation of C to the coincidence interface of Cu(111) with Ta-terminated WC-type TaN(0001)", "series": ["Guests at the coincidence interface of Cu(111) with Ta-terminated WC-type TaN(0001), in which the guest changes", "C at the interfaces of Cu (fcc), in which the other material or the faces that meet changes"], "method": "Plane-wave PAW r²SCAN, at a cutoff of 510 eV, with no spin–orbit coupling, zero-point energy or entropy. The periodic cell has 147 sites and one guest for every 0.66 nm² of the interface, 8.8 Å from its images. Its size is fixed, and its second interface, whose atoms are held, is 14.7 Å away across the Cu. The learned potential PET-MAD proposed forms at the interface from 48 starts. r²SCAN relaxed 6 of those forms, mostly the likeliest to be lowest. The perfect crystal, in a cell of 108 sites, was searched likewise. The starts had the guest both on sites and in holes, and an atom that it replaces goes to the perfect crystal. A guest beside a vacancy wasn't tried, and a large one may lie lower there. Nor was it tried on the sites of the TaN or inside that, where it may lie lower. Relaxations ran to 0.015 eV/Å, looser than the program's default, on 6 k-points with a Gaussian smearing of 0.25 eV. Each energy is a single point on 33 k-points, at a smearing of 0.15 eV, with a search for lower electronic states, extrapolated to no smearing. In those the program solves a few k-points and interpolates to the rest, which isn't its default, and the search's trials take a coarser mesh. The other cells' meshes are about as dense. The other methods are such single points on r²SCAN's lowest structures, scaled to their own volume of Cu: PBEsol (480 eV, lengths × 0.9964) and RPBE (480 eV, lengths × 1.0269). Neighbours are an element's atoms up to 1.25 times as far as its nearest. A segregation energy is a form's energy less that of the guest's lowest form in the perfect crystal, so a negative one means that the interface binds it. Whether the guest would dissolve or precipitate isn't tested.", "known_errors": "In our tests on 6 cases at interfaces, twice the area moved the lowest segregation energy by 0.04 eV on average (8% of the mean size, and at most 0.11 eV), and the change in the work of separation by 0.07 eV on average (8% of the mean size, and at most 0.18 eV). Harder searches on other potentials found a form over 0.05 eV lower, in the bulk or at the interface, in none of 20 random cases, and on the faces in 4 of 20. None of those tests had a compound wire or SiO2. ", "lab_check": "Too few measurements could be compared to pass or fail our segregation energies at interfaces. Against the only one, a loosely measured enthalpy at Al's interface with Al₂O₃, r²SCAN bound the guest too weakly, by 57% of the measured size.", "clean_interface": {"method": "r²SCAN", "surface_cells_of_wire_and_partner": [4, 3], "angle_between_their_shortest_lattice_vectors_deg": 30.0, "wire_strain_percent": 0, "partner_principal_strains_percent": [-0.6, -0.6], "wire_thickness_A": 14.7, "partner_thickness_A": 11.0, "wire_atoms_in_a_full_layer": 12, "wire_atoms_added_at_the_interface": 0, "wires_outer_layers": [{"atoms": 12, "spacing_from_the_partners_first_layer_A": 2.31}], "pairs_across_the_interface": {"Cu-N": {"shortest_A": 3.84}, "Cu-Ta": {"shortest_A": 2.54, "within_3.62_A": {"pairs_per_nm2": 54.2, "mean_A": 2.9}}}, "work_of_separation_J_m2": 3.86, "work_of_parting_one_layer_within_the_wire_J_m2": 3.1, "found_by": "learned potentials' searches over translations and the number of the wire's atoms, with the lowest forms relaxed in r²SCAN. The orientation and termination were chosen, and the interface was kept sharp."}, "doubts": ["Some of these results are doubtful; see the notes after them."], "in_the_perfect_crystal": [{"form": "interstitial", "r²SCAN": {"nearest_site_of_the_clean_cell_A": 1.79, "guest_to_neighbours_A": {"Cu": [1.9, 1.9, 1.91, 1.91, 1.91, 1.91]}, "guest_Voronoi_volume_A3": 6.9, "largest_move_of_the_host_A": 0.12, "guest_Bader_charge_e": -1.01}}, {"form": "off its site, with one Cu site left empty 1.6 Å away", "r²SCAN": {"site_without_the_guest": {"neighbours": "12 Cu at a mean 2.53 Å", "Voronoi_volume_A3": 11.4}, "guest_off_that_site_A": 1.55, "guest_to_neighbours_A": {"Cu": [1.89, 1.89, 1.89, 1.89, 2.05]}, "guest_Voronoi_volume_A3": 9.7, "largest_move_of_the_host_A": 0.09, "guest_Bader_charge_e": -0.89, "above_the_lowest_eV": 1.0}}], "at_the_interface": [{"form": "interstitial, on the plane", "such_places_per_nm2": 13.55, "r²SCAN": {"nearest_site_of_the_clean_cell_A": 1.26, "guest_to_neighbours_A": {"Cu": [1.89, 1.95, 2.05], "Ta": [2.07, 2.14, 2.23]}, "guest_Voronoi_volume_A3": 8.8, "largest_move_of_the_host_A": 0.78, "guest_Bader_charge_e": -1.46, "segregation_energy_eV": -2.02}}, {"form": "interstitial, on the plane", "such_places_per_nm2": 4.52, "r²SCAN": {"nearest_site_of_the_clean_cell_A": 1.79, "guest_to_neighbours_A": {"Cu": [1.94, 1.94, 1.95], "Ta": [2.16, 2.16, 2.16]}, "guest_Voronoi_volume_A3": 8.8, "largest_move_of_the_host_A": 0.15, "guest_Bader_charge_e": -1.58, "segregation_energy_eV": -1.92}}, {"form": "interstitial, on the plane", "such_places_per_nm2": 4.52, "r²SCAN": {"nearest_site_of_the_clean_cell_A": 1.79, "guest_to_neighbours_A": {"Cu": [1.94, 1.94, 1.94], "Ta": [2.15, 2.15, 2.16]}, "guest_Voronoi_volume_A3": 8.8, "largest_move_of_the_host_A": 0.15, "guest_Bader_charge_e": -1.58, "segregation_energy_eV": -1.88}}, {"form": "in place of Cu, 0.2 Å from the plane (the roomiest site)", "such_places_per_nm2": 13.55, "r²SCAN": {"site_without_the_guest": {"neighbours": "9 Cu at a mean 2.54 Å and 3 Ta at a mean 2.93 Å", "Voronoi_volume_A3": 12.6}, "guest_off_that_site_A": 1.14, "guest_to_neighbours_A": {"Cu": [1.89, 2.17], "Ta": [2.07, 2.21, 2.22]}, "guest_Voronoi_volume_A3": 10.9, "largest_move_of_the_host_A": 0.56, "guest_Bader_charge_e": -1.43, "segregation_energy_eV": -1.4}}, {"form": "in place of Cu, 0.3 Å from the plane", "such_places_per_nm2": 4.52, "r²SCAN": {"site_without_the_guest": {"neighbours": "9 Cu at a mean 2.54 Å and 3 Ta at a mean 2.82 Å", "Voronoi_volume_A3": 12.3}, "guest_off_that_site_A": 0.85, "guest_to_neighbours_A": {"Cu": [1.97, 1.97, 1.98], "Ta": [2.21, 2.21, 2.22]}, "guest_Voronoi_volume_A3": 9.2, "largest_move_of_the_host_A": 0.59, "guest_Bader_charge_e": -1.48, "segregation_energy_eV": -1.05}}], "lowest_form": {"segregation_energy_eV": {"r²SCAN": -2.02, "PBEsol": -1.95, "RPBE": -2.03}, "agreement": "The methods agree on the sign. In r²SCAN, PBEsol and RPBE the interface binds the guest. They span 0.08 eV, or 4% of the largest."}, "cohesion": {"method": "The cell is parted between its two materials by 13 Å of vacuum, with a dipole correction, and relaxed. The change in the work of separation is the guest's energy on the faces less that in its lowest form at the interface (Rice and Wang's measure), so a positive one strengthens it and a negative one embrittles it. This is ideal brittle parting, with no plasticity, and it matters only as far as the guest gathers there. r²SCAN relaxed 8 of the potential's forms on the faces. The two materials stay joined at the cell's second interface.", "lab_check": "This sort missed its lab check, of the sign of a guest's effect on adhesion. With the guest in the lowest form that counted on either face, r²SCAN (in some cases r²SCAN+rVV10) had the right sign in 12 of 13 cases where it lowers a measured adhesion, and in 6 of 11 where it raises one (3 of 11 before we found values on oxides' faces unsound, and stopped counting them). With the guest kept on the wire's face those were 9 of 13 and 9 of 11. Most of the measurements are loose, and a bare face can be far more reactive than a real one.", "doubts": ["Some of these results are doubtful; see the notes after them."], "with_the_guest_on_the_face_of_the_wire": {"form": "added, 0.7 Å beneath the outermost plane of the face of Cu", "r²SCAN": {"guest_to_neighbours_A": {"Cu": [1.87, 1.87, 1.87, 1.99, 1.99, 1.99]}, "guest_Voronoi_volume_A3": 7.3, "largest_move_of_the_host_A": 0.27, "guest_Bader_charge_e": -1.0, "change_in_work_function_eV": 0.01, "segregation_energy_eV": -0.28}, "change_in_work_of_separation_eV_per_guest": {"r²SCAN": 1.74, "PBEsol": 1.67, "RPBE": 1.83}, "at_this_coverage": {"r²SCAN": {"J_m2": 0.42, "percent_of_the_clean_work": 10.9}}, "agreement": "The methods agree on the sign. In r²SCAN, PBEsol and RPBE it raises the work of this parting, which isn't the easiest. They span 0.16 eV, or 9% of the largest."}, "with_the_guest_on_the_face_of_the_other_material": {"form": "added, 1.2 Å beyond the outermost plane of the face of TaN", "r²SCAN": {"guest_to_neighbours_A": {"Ta": [2.06, 2.06, 2.06], "N": [2.73]}, "largest_move_of_the_host_A": 0.06, "guest_Bader_charge_e": -1.46, "change_in_work_function_eV": 0.11, "segregation_energy_eV": -2.92}, "change_in_work_of_separation_eV_per_guest": {"r²SCAN": -0.9, "PBEsol": -0.68, "RPBE": -0.83}, "at_this_coverage": {"r²SCAN": {"J_m2": -0.22, "percent_of_the_clean_work": -5.6}}, "agreement": "The methods agree on the sign. In r²SCAN, PBEsol and RPBE it lowers the work of separation of the interface. They span 0.22 eV, or 24% of the largest."}, "notes_on_the_results": {"doubts": ["In r²SCAN, on the faces, the cell without the guest is magnetic, which may be an artefact.", "The clean Cu parts more easily within itself, so this isn't where the joint would break, and its own atoms may also gain by staying on the other face."]}}, "structure": {"about": "The lowest form at the interface, relaxed in r²SCAN, in Å, from the guest outwards. The interface is normal to z.", "cell": [[7.585, 4.379, 0.0], [-7.585, 4.379, 0.0], [0.0, 0.0, 25.724]], "atoms": "C 0.00 0.00 0.00; Cu -1.25 0.61 -1.28; Cu 0.29 -1.58 -1.10; Cu 1.51 0.85 -1.09; Ta 1.57 -0.09 1.34; Ta -0.99 1.40 1.29; Ta -0.98 -1.52 1.31; N -0.15 -0.06 2.78; Cu -2.40 -1.55 -0.95; Cu 0.14 2.89 -0.96; Cu 2.68 -1.50 -0.96; Cu -0.97 -0.83 -3.19; Cu 0.26 1.42 -3.16; Ta 1.54 2.86 1.32; Cu 1.56 -0.76 -3.13; Ta 1.55 -2.97 1.31; Ta -3.53 -0.09 1.31; Cu -2.24 2.89 -1.01; Cu -1.04 -3.57 -1.09; Cu -3.64 0.85 -1.07; N 2.38 1.40 2.79; N 2.38 -1.54 2.79; N -0.15 2.85 2.77; N -0.16 -2.99 2.77; N -2.69 1.39 2.77; N -2.68 -1.53 2.77; Cu 4.03 0.53 -1.08; Cu -2.28 1.45 -3.22; Cu 0.30 -2.99 -3.16; Cu 2.84 1.42 -3.12; Ta 1.53 -0.07 4.21; Ta 4.07 1.43 1.29; Ta -1.01 1.39 4.20; Ta 4.06 -1.54 1.30; Ta -1.00 -1.53 4.20; Cu -3.48 -0.74 -3.08; Cu -0.97 3.61 -3.11; Cu -2.26 -2.97 -3.13; Cu -4.76 -1.50 -0.99; Cu 4.07 -0.82 -3.14; Cu 0.36 -0.06 -5.21; Ta 1.52 2.85 4.20; Ta 1.52 -2.99 4.20; Ta -3.53 -0.07 4.19; N 4.90 -0.07 2.75; N -0.17 -0.06 5.64; Cu -2.17 -0.06 -5.21; Cu -0.91 2.14 -5.21; Cu -0.91 -2.26 -5.21; Cu 1.63 2.13 -5.20; Cu 1.62 -2.24 -5.21; N -5.22 -0.07 2.77; Cu -4.82 1.43 -3.13; Cu 2.89 -0.05 -5.19; Ta 4.05 1.39 4.19; Ta 4.06 -1.53 4.19; Cu -6.11 0.54 -1.08; N 2.36 1.40 5.65; N 2.36 -1.53 5.65; N -0.17 2.85 5.64; N -0.17 -2.99 5.64; N -2.70 1.39 5.64; N -2.70 -1.53 5.64; Cu -3.43 -2.23 -5.18; Cu -3.46 2.14 -5.23; Ta 6.60 -0.10 1.28; Cu -6.02 -0.84 -3.12; Cu -4.70 -0.06 -5.16; Ta 1.50 -0.06 7.09; Ta -1.02 1.40 7.09; Ta -1.03 -1.52 7.09; Cu -0.84 0.67 -7.26; Cu 0.42 -1.52 -7.26; N 4.88 -0.06 5.64; Cu 1.69 0.67 -7.26; Cu 5.41 -0.06 -5.18; N -5.23 -0.06 5.64; Cu -2.10 -1.52 -7.25; Ta 1.50 2.86 7.09; Ta 6.58 -0.06 4.19; Cu 0.43 2.86 -7.25; Ta 1.50 -2.98 7.09; Ta -3.55 -0.06 7.09; Cu 2.95 -1.51 -7.26; Cu -3.37 0.67 -7.26; Cu -2.11 2.86 -7.26; Cu -0.84 -3.71 -7.25; Ta 4.03 1.40 7.09; Ta 4.03 -1.52 7.09; Cu 4.22 0.68 -7.24; N -0.20 -0.06 8.51; Cu -4.63 -1.51 -7.24; Cu -7.22 -0.07 -5.19; N 2.33 1.39 8.51; N 2.34 -1.52 8.51; N -0.19 2.86 8.51; N -0.20 -2.99 8.51; N -2.72 1.39 8.51; N -2.72 -1.52 8.51; Cu -5.89 0.67 -7.24; Cu -0.77 -0.78 -9.31; Cu 0.49 1.40 -9.32; Cu 1.76 -0.79 -9.31; Cu -2.05 1.40 -9.31; Ta 6.56 -0.06 7.09; Cu 0.49 -2.98 -9.31; N 4.86 -0.06 8.51; Cu 3.02 1.40 -9.31; Cu -3.29 -0.80 -9.31; Cu -2.03 -2.98 -9.31; Cu -0.76 3.58 -9.30; N -5.25 -0.06 8.51; Ta 1.48 -0.08 9.98; Ta -1.05 1.42 9.98; Ta -1.01 -1.52 9.98; Cu 4.29 -0.78 -9.31; Cu -4.57 1.40 -9.31; Ta 1.52 2.86 9.98; Ta 1.48 -2.96 9.98; Ta -3.58 -0.08 9.98; Ta 4.01 1.42 9.98; Ta 4.05 -1.52 9.98; Cu -5.82 -0.79 -9.30; Cu 0.61 -0.07 -11.36; Cu -1.96 -0.06 -11.37; Cu -0.73 2.10 -11.37; Cu -0.71 -2.21 -11.37; Cu 1.81 2.17 -11.37; Cu 1.80 -2.28 -11.37; Cu 3.10 -0.06 -11.37; Ta 6.54 -0.09 9.98; Cu -3.25 2.17 -11.37; Cu -3.25 -2.28 -11.37; Cu -4.45 -0.07 -11.35; Cu -0.53 0.52 12.29; Cu 0.65 -1.52 12.25; Cu 2.00 0.82 12.29; Cu -2.05 -1.52 12.29; Cu 0.48 2.86 12.29; Cu 5.67 -0.07 -11.36; Cu -3.05 0.82 12.29; Cu -1.88 2.86 12.25; Cu 3.00 -1.52 12.29; Cu -0.53 -3.56 12.29; Cu 4.53 0.52 12.29; Cu -4.41 -1.52 12.25; Cu -7.02 -0.06 -11.37; Cu -5.59 0.52 12.29"}, "notes_on_the_results": {"doubts": ["In its lowest form at the interface the two sides have sheared by 0.4 Å, which one atom couldn't do to a wide interface, so its energy depends on the cell's coverage."]}, "run_times": ["relaxations with the learned potential PET-MAD, which propose the guest's sites, 4 runs (108 to 147 atoms): 87 to 256 s each on 16 vCPUs (Intel Xeon).", "r²SCAN relaxation, 3 runs (108 to 109 atoms): 95 to 195 s each on 8 vCPUs (AMD EPYC, Intel Xeon).", "r²SCAN single point, with a search for lower electronic states, in the DFT code, 10 runs (108 to 148 atoms): 33 to 220 s each on one H200.", "PBEsol stresses of the perfect crystal, for its lattice, in the DFT code (1 atoms): 4 s on 16 vCPUs (AMD EPYC).", "PBEsol single point, with a search for lower electronic states, in the DFT code, 4 runs (109 to 148 atoms): 508 to 2,158 s each on 16 vCPUs (AMD EPYC, Intel Xeon, Intel Xeon Platinum 8488C).", "PBEsol single point, with a search for lower electronic states, in the DFT code, 2 runs (108 to 147 atoms): 22 to 85 s each on one H200.", "RPBE stresses of the perfect crystal, for its lattice, in the DFT code (1 atoms): 5 s on 16 vCPUs (AMD EPYC).", "RPBE single point, with a search for lower electronic states, in the DFT code, 4 runs (109 to 148 atoms): 420 to 2,508 s each on 16 vCPUs (AMD EPYC, Intel Xeon, Intel Xeon Platinum 8488C).", "RPBE single point, with a search for lower electronic states, in the DFT code, 2 runs (108 to 148 atoms): 30 to 85 s each on one H100.", "r²SCAN relaxation, in which at least one calculation stopped for want of memory, 11 runs: 467 to 1,362 s each on 8 vCPUs (AMD EPYC, Intel Xeon).", "r²SCAN relaxation, 17 runs (147 to 148 atoms): 314 to 1,610 s each on 16 vCPUs (AMD EPYC, AMD EPYC 9R45, Intel Xeon, Intel Xeon 6975P-C, Intel Xeon Platinum 8259CL, Intel Xeon Platinum 8375C).", "r²SCAN single point, with a search for lower electronic states, in the DFT code, in which at least one calculation stopped for want of memory (147 atoms): 4,611 s on 16 vCPUs (AMD EPYC).", "r²SCAN relaxation, 5 runs (146 to 148 atoms): 16 to 31 s each on one H100.", "r²SCAN relaxation (148 atoms): 22 s on one H200.", "r²SCAN single point, with a search for lower electronic states, in the DFT code, 2 runs (148 atoms): 1,941 to 3,292 s each on 32 vCPUs (AMD EPYC, AMD EPYC 9755).", "r²SCAN single point, with a search for lower electronic states, in the DFT code (148 atoms): 136 s on one H100.", "RPBE single point, with a search for lower electronic states, in the DFT code (147 atoms): 85 s on one H200.", "PBEsol single point, with a search for lower electronic states, in the DFT code (148 atoms): 80 s on one H100."]}